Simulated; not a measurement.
{"formula": "K2PbHfTe4", "space_group": "P2/m", "property": "Bader charges", "method": {"name": "r²SCAN+rVV10, with Bader's analysis of the density", "program": "our DFT code", "known_error": "In our tests on over 100 crystals, our DFT code's and VASP's mean charges of an element differed by 0.01 e in the median, and by about 0.3 e at most, in perchlorates, where our DFT code's match a calculation with all the electrons."}, "notes": ["Sites are numbered by element in the order of the structure's list, and are given only where an element's atoms differ by 0.05 e or more.", "A Bader charge is not an oxidation state: in a salt it's usually smaller, and in an alloy it also counts how the atoms share the space.", "Our own script averages the atoms' charges, and gives any maximum of the density on a bond between two like atoms of a non-metal or metalloid to those atoms.", "The values leave out spin–orbit coupling.", "The remaining notes are on the crystal's structure and ground state.", "Without spin–orbit coupling, the gap in r²SCAN+rVV10 of a compound of Pb, Bi or Po can be far wider than the real one, as it is in PbTe and Bi₂Te₃.", "With spin–orbit coupling a gap in r²SCAN+rVV10 is usually too narrow, so it needn't be nearer the real one than the gap without."], "values": {"mean_charges_e": {"K": 0.79, "Pb": 0.77, "Hf": 1.89, "Te": -1.06}, "charges_of_unlike_sites_e": {"Te1": -1.03, "Te2": -1.09}, "mean_basin_volumes_Å3": {"K": 22.7, "Pb": 26.8, "Hf": 15.8, "Te": 47.0}}, "structure": {"cell": {"a": 7.876, "b": 4.367, "c": 8.367, "beta": 106.51}, "sites": [["K", "1a", 0, 0, 0], ["K", "1e", 0.5, 0.5, 0], ["Pb", "1f", 0, 0.5, 0.5], ["Hf", "1g", 0.5, 0, 0.5], ["Te", "2m", 0.2662, 0, 0.7103], ["Te", "2n", 0.2885, 0.5, 0.2995]], "relaxed_in": "r²SCAN+rVV10", "starting_structure": "a calculated one from the Alexandria database"}, "ground_state": {"method": "r²SCAN+rVV10", "program": "our DFT code", "energy_above_hull_meV_per_atom": 6, "magnetic_order": "none"}, "run_times": {"this_property": ["Our DFT code, r²SCAN+rVV10 single point with Bader charges (8 atoms, 140 k-points): 54 s on 4 vCPUs (Intel Xeon)."]}}